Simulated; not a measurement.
{"formula": "Ba2Sr3As4", "space_group": "P2_1/c", "property": "point defect", "of": {"defect": "Se on As's site", "site": ["As", "4e", 0.3954, 0.5349, 0.6785]}, "method": {"name": "r²SCAN+rVV10 supercell at one k-point, searched from several starting structures in PBEsol, corrected for its size, and set against HSE06's band edges", "program": "VASP 6.6.1, with our DFT code for the band edges and the permittivity, and pydefect 0.10.1 for the correction", "known_error": "Twenty donors' levels were 0.15 eV from measured ones on average, but the seven deeper than 0.1 eV were 0.4 off and the worst 1.4; formation energies were 0.5 eV off for Schottky and Frenkel pairs, nearly all in halides, and a like calculation of neutral oxygen vacancies was 0.8 eV off."}, "notes": ["Only the nearest neighbours are listed, so longer bonds may be left out."], "caution": "Some of these results are doubtful; see the notes after them.", "structure": {"cell": {"a": 8.911, "b": 8.352, "c": 8.284, "beta": 114.13}, "sites": [["Ba", "4e", 0.3058, 0.1785, 0.4529], ["Sr", "2a", 0, 0, 0], ["Sr", "4e", 0.2854, 0.6516, 0.288], ["As", "4e", 0.003, 0.1085, 0.6097], ["As", "4e", 0.3954, 0.5349, 0.6785]], "relaxed_in": "r²SCAN+rVV10", "starting_structure": "a guess, made by putting other elements into another crystal's structure, and relaxing or resizing it with learned potentials"}, "values": {"host_band_gap_eV": 1.29, "stable_charges": [1], "further_charges_may_be_stable": true, "transition_levels": [], "formation_energy_with_fermi_level_at_valence_band_top_eV": {"+1": -0.45}, "formation_energy_with_fermi_level_in_mid_gap_eV": 0.2, "growth_for_these_energies": {"favours_the_defect": "most", "chemical_potentials_from_elements_at_0_K_eV": {"Se": -3.56, "As": -1.57}, "in_equilibrium_with": ["solid Sr₃As₂ (structure by analogy)", "solid BaSe from the Materials Project"]}}, "ground_state": {"method": "r²SCAN+rVV10", "program": "our DFT code", "energy_above_hull_meV_per_atom": 0, "magnetic_order": "none"}, "notes_on_the_results": {"notes": ["Charges from +1 to −1 were calculated, in a supercell of 54 atoms whose images lie 11.8 Å apart. There, at one k-point, VASP relaxed ten defect structures with PBEsol, and then, with r²SCAN+rVV10, the best at each charge that the defect held. A relaxation stops, often at its first step in the second functional, once it is predicted to gain under 4 meV more in the first or 8 meV in the second, and that gain is counted. One that runs out of steps may have up to 50 meV left. The size correction (after Kumagai and Oba) uses a static permittivity of 18 to 21 by axis. Of two sites it is on the one that is lowest at a charge of +1, by 1.19 eV in PBEsol. Its other charges were started only there, and on another site its levels may differ.", "Aligned by the mean electrostatic potential, HSE06's valence-band top lies 0.22 eV below r²SCAN+rVV10's, and its conduction-band bottom 0.16 eV above r²SCAN+rVV10's, whose gap is 0.91 eV with the supercell's settings. Unless it is said below, a deep level stays put while those edges move, so its depth changes by that edge's shift.", "At a charge of +1, it has 4 Sr at 3.08 to 3.27 Å and 3 Ba at 3.27 to 3.45 Å, where As had 4 Sr at 3.06 to 3.23 Å and 3 Ba at 3.23 to 3.43 Å. At a charge of −1, it has 4 Sr at 3.16 to 3.31 Å and 3 Ba at 3.28 to 3.46 Å, where As had 4 Sr at 3.06 to 3.23 Å and 3 Ba at 3.23 to 3.43 Å.", "These further numbers aren't settled. A state at a charge of 0 isn't counted, since a carrier might trap itself more deeply. If it is counted, then by r²SCAN+rVV10's own states, at +1, 0 and −1, the metastable (+1/0) lies 0.52 eV below the conduction-band bottom.", "At a charge of −1, but for the move of the conduction-band bottom to HSE06's, electrons are bound hardly more deeply than in the perfect crystal, if at all, and may lie on the host. So that charge isn't counted. Whether a charge more negative than +1 is stable isn't known, since that turns on an energy that this method can't give.", "These numbers aren't settled, and are only for information. With the Fermi level at the valence-band top, the formation energy came out at 1.07 eV at a charge of −1. Counted from the valence-band top, the runs put the level (+1/−1) at 0.76 eV.", "With the Fermi level less than 0.45 eV above the valence-band top its energy is below zero, so it would form until it had pushed the Fermi level back.", "The remaining notes are on the crystal's structure and ground state.", "At its size, the gap in r²SCAN+rVV10 is typically 20 to 40% too narrow, by our tests, and can be under half the real one."]}, "run_times": {"this_property": ["Our DFT code, r²SCAN single point (18 atoms, 16 k-points): 13 s on 4 vCPUs (Intel Xeon).", "Our DFT code, r²SCAN single point (18 atoms, 72 k-points): 20 s on 16 vCPUs (Intel Xeon).", "Our DFT code, r²SCAN single point with band energies, 4 runs (18 atoms, 16 k-points): from 10 s (bands at 20 k-points) to 20 s (bands at 55 k-points) on 16 vCPUs (Intel Xeon), summing to 61 s.", "Our DFT code, r²SCAN single point with band energies, 3 runs (18 atoms): from 24 s (16 k-points, bands at 5 k-points) to 43 s (36 k-points, bands at 4 k-points) on 4 vCPUs (Intel Xeon), summing to 92 s.", "Our DFT code, HSE06 single point with band energies (18 atoms, 36 k-points, bands at 7 k-points): 10 min on 32 vCPUs (Intel Xeon).", "Our DFT code, r²SCAN DFPT Γ-point phonons, permittivity and Born charges with their ground state (18 atoms, 40 k-points, 192-point k-mesh for the field's response in a reduced basis): 27 min on 16 vCPUs (Intel Xeon).", "pydefect, finite-size charge corrections, 9 runs: 2 to 3 s each on 4 vCPUs (AMD EPYC), summing to 22 s.", "Its runs, timed or not, include those on the perfect crystal, and any on an element, but not those behind its hull of competing phases."]}}